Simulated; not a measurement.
{"formula": "Na3Cd2IrO6", "space_group": "C2/m", "property": "magnetic ordering temperature, exchange couplings and magnons", "method": {"name": "r²SCAN linear response, with a classical Monte Carlo", "program": "The DFT code and UppASD 6.0.2"}, "notes": ["These values belong to the calculated collinear order, which may well not be the real one, and another order would have others.", "The spins are turned slightly, with all the electrons free to relax, and the energy is mapped on E = −Σ J e·e over pairs of unit vectors, so a positive J favours parallel spins.", "The magnons are from linear spin-wave theory without anisotropy.", "The Curie–Weiss temperature is much rougher than an ordering temperature, and can have the wrong sign where couplings compete.", "A coupling's neighbours are the number of such pairs that an atom of its first site has, on average.", "An element's sites are numbered as they come in the structure.", "The values leave out spin–orbit coupling.", "The remaining notes are on the crystal's structure and ground state.", "Without a U, r²SCAN can turn an insulating oxide or halide with moments into a metal.", "The magnetic orders were compared without spin–orbit coupling, which is strong on Ir, and can change which is lowest.", "r²SCAN can give a metal moments that are too large, or that the real one lacks, and can choose the wrong order."], "caution": "The crystal's structure or ground state is in some doubt; see the notes after the results.", "values": {"neel_temperature_K": 168, "mean_field_temperature_K": 256, "curie_weiss_temperature_K": 213, "model_keeps_the_order": true, "magnon_bandwidth_meV": 119, "fastest_magnon_speed_km_per_s": 13, "slowest_magnon_speed_km_per_s": 4.4, "mean_spins_with_what_they_induce_μB": {"Ir": 1.98}, "chief_couplings": [{"pair": "Ir–Ir", "distance_Å": 5.65, "neighbours": 2, "spins": "opposed", "J_meV": -2.3}, {"pair": "Ir–Ir", "distance_Å": 5.68, "neighbours": 4, "spins": "parallel", "J_meV": 14.2}, {"pair": "Ir–Ir", "distance_Å": 5.68, "neighbours": 2, "spins": "parallel", "J_meV": 3.0}, {"pair": "Ir–Ir", "distance_Å": 9.84, "neighbours": 2, "spins": "parallel", "J_meV": -0.7}, {"pair": "Ir–Ir", "distance_Å": 9.84, "neighbours": 4, "spins": "parallel", "J_meV": -0.3}]}, "structure": {"cell": {"a": 5.685, "b": 9.835, "c": 5.648, "beta": 110.46}, "sites": [["Na", "2a", 0, 0, 0], ["Na", "4g", 0, 0.3322, 0], ["Cd", "4h", 0, 0.1685, 0.5], ["Ir", "2d", 0, 0.5, 0.5], ["O", "4i", 0.2833, 0, 0.7046], ["O", "8j", 0.2168, 0.3535, 0.7172]], "relaxed_in": "r²SCAN", "starting_structure": "a measured one from the Crystallography Open Database"}, "ground_state": {"method": "r²SCAN", "program": "dft", "energy_above_hull_meV_per_atom": 17, "magnetic_order": "antiferromagnetic"}, "notes_on_the_results": {"notes": ["In this calculation it is an insulator, with a gap of 0.14 eV. That is judged on a k-mesh, between whose points so narrow a gap may close. The moment on O1 (0.17 μB) counts as induced, and not as a spin. Induced moments are by Hirshfeld's partitioning.", "All of one atom's couplings add up to: Ir +66.3 meV. In such a sum each counts as positive where it favours this order. The model fades them out between 7 and 14 Å, and each sum is of the faded ones, though the chief couplings are given whole. In the model, parallel spins lie 5.6 meV per spin above this order, with the structure held.", "In the model this order is stable against every small turn, so no spiral, canting or other order lies lower.", "The response is on a k-mesh of 108 points, with a smearing of 0.05 eV. The DFT code warned that this smearing is too wide for a gap on that mesh, so the couplings may be far from those at 0 K.", "The remaining notes are on the crystal's structure and ground state.", "Spin–orbit coupling takes the ground state's density of states at the Fermi level from 0.08 to 0.14 per eV per atom.", "By the formula's charges, its Ir has four 5d electrons, and in an octahedron spin–orbit coupling usually leaves such an ion with no moment (J = 0). So the real crystal may well have no moments on Ir, and no order of them. In our tests K₂OsBr₆ and Ba₂YIrO₆ kept their moments even with the coupling, though both are really non-magnetic (Warzanowski et al., doi:10.1103/PhysRevB.108.125120, 2023; and Hammerath et al., arXiv:1707.06027, 2017)."]}, "run_times": {"this_property": ["r²SCAN single point (24 atoms, 60 k-points, spin-polarised, light settings): 10 s on 16 vCPUs (AMD EPYC).", "r²SCAN single point with exchange couplings (24 atoms, 108 k-points, spin-polarised): 6.6 min on 16 vCPUs (Intel Xeon).", "UppASD, classical Heisenberg Monte Carlo temperature scan with the model's ground state and spin waves (2 spins and 72 couplings per cell, supercells of some thousands of spins): 2.1 min on 2 vCPUs (AMD EPYC).", "Together these used 1.9 vCPU-hours."]}}